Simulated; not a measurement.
{"material": "amorphous SiO₂/largely crystalline HfO₂ with an oxide layer of 50% Mg and 50% Rb", "family": "dipole layers between amorphous silica and largely crystalline hafnia", "design": {"dopant": "Rb", "codopant": "Mg", "share": 50}, "added_cations_1e14_per_cm2": {"Mg": 3.63, "Rb": 3.63}, "method": "Learned potentials made this structure. NEP89 quenched the two films, and PET-MAD relaxed them, and then, with every mass set to 25 u, melted the middle of the stack at 5000 K, held it at 3200 K for 4.5 ps, cooled it to 1400 K in 9 ps and then to 100 K, and relaxed it. r²SCAN at 500 eV (PAW, Γ point, dipole correction) then relaxed it for up to 12 steps, towards 0.12 eV/Å. Atoms tagged 0 stayed where the potentials put them, and those tagged 2 moved as one body. The undoped stacks' and crystalline oxides' values were calculated beforehand in the DFT code, with the same PAW files. A threshold shift is the vacuum step of a blank, which is the same stack with a layer of HfO₂, less this stack's.", "check_against_measurements": "This method missed its check: for six elements, differences between mean shifts were 0.32 V off, where 0.25 was allowed and predicting no change gives 0.44. That supports a large change's direction, and not its size. The other quantities are unchecked. No measured shift was compared for Rb.", "limits": "There is no silicon channel, gate metal or fixed charge, and the layer was put at the interface by hand. The potentials have no explicit long-range electrostatics. PET-MAD's energies favour large dipoles more than r²SCAN's do, so it probably exaggerates differences between layers. The slab's free faces can set its gap. The melt's height is fixed by an assumed volume for each oxide, which the added thickness mostly repeats.", "note": "This is one small glass. Its step scatters from glass to glass by 0.6 to 1.2 V, depending on the layer, so only the mean of many is a prediction. A state's shares are as the DFT code divides it among the atoms, and another division would give other shares.", "zero_of_the_shifts": "The blank only adds HfO₂ to HfO₂, which should shift nothing, yet its vacuum step lies 0.26 ± 0.05 V from that of the stack with no layer, for an unknown cause. So the zero of these shifts is unsure by about that much, and those from the blank were mostly more negative than the measured ones.", "threshold_shift_of_all_cells_V": {"mean": -1.329, "standard_error": 0.092, "cells": 126, "mean_from_the_stack_with_no_layer": -1.071}, "r2SCAN": {"vacuum_step_hafnia_less_silica_eV": 1.119, "slab_gap_eV": 3.001, "highest_filled_state_shares": {"O": 0.95, "Si": 0.0, "Hf": 0.05, "Rb": 0.0, "Mg": 0.0}, "lowest_empty_state_shares": {"O": 0.65, "Si": 0.24, "Hf": 0.01, "Rb": 0.09, "Mg": 0.01}, "threshold_shift_V": -3.025, "largest_force_left_eV_per_angstrom": 0.636, "dopants": {"Mg": {"effective_coordination_number": 4.24, "oxygen_bond_angstrom": 2.001, "share_of_its_oxygens_on_Si": 0.62, "share_of_its_oxygens_on_Hf": 0.62}, "Rb": {"effective_coordination_number": 7.34, "oxygen_bond_angstrom": 3.023, "share_of_its_oxygens_on_Si": 0.97, "share_of_its_oxygens_on_Hf": 0.09}}, "Si_O_Si_bridges": 42, "oxygens_on_one_Si": 13, "O_O_bonds": 0}, "structure_from_the_learned_potentials": {"cell_angstrom": [10.5, 10.5, 29.0], "elements": "O O O O O Si O Si O O O O Si O Si O Si O Si O O O O Si O Si Si Si O Si O O O Si O Si Si O Si Si O O Si O O Si O Si O O O O O O O Si Si O O O O Si O O O O O O Si O O Si O Hf O O O O Hf Hf O O Hf O O Hf O O Hf O Hf O O O O O Hf O Hf O O O O O O O Hf O O O Hf Hf Hf O O Hf O Hf Hf O O O Hf Hf Hf O O O O O O Hf Hf Hf O O Hf O O O O O O Hf O Rb Rb O O O O Mg Rb Mg Rb O Mg Mg", "tags": "00010111010101100110000000010110111000000010110111001100010111111011110112222121121122112121222212112222122121122112121222111122211211121111121211111111111111", "positions_angstrom": [[1.98, 3.914, 8.106], [7.871, 2.614, 8.224], [5.545, 5.747, 6.728], [5.571, 8.588, 10.739], [4.013, 0.08, 6.148], [2.036, 10.257, 12.439], [6.77, 3.078, 10.397], [0.588, 2.364, 13.518], [9.98, 6.447, 5.346], [8.77, 2.544, 16.119], [4.756, 4.007, 8.495], [3.337, 1.723, 17.291], [0.583, 4.335, 8.835], [7.588, 9.708, 9.591], [4.113, 8.69, 11.392], [0.914, 9.46, 9.085], [7.845, 2.907, 6.609], [1.366, 0.928, 13.336], [2.266, 10.197, 9.602], [8.814, 4.104, 6.088], [8.344, 1.584, 5.773], [6.611, 7.559, 8.405], [1.002, 4.284, 5.692], [5.262, 9.753, 6.764], [1.362, 9.98, 6.571], [8.335, 0.04, 6.296], [10.143, 5.045, 6.186], [6.618, 0.226, 15.372], [5.351, 8.254, 6.14], [6.919, 5.439, 14.447], [1.374, 8.835, 12.649], [2.798, 0.661, 8.399], [0.163, 5.834, 12.689], [3.651, 1.064, 15.795], [3.805, 2.163, 14.672], [9.176, 7.733, 5.984], [5.084, 4.227, 6.926], [10.095, 8.07, 7.281], [2.203, 3.553, 6.518], [0.196, 9.522, 7.637], [6.27, 3.27, 6.358], [4.989, 9.603, 8.351], [8.219, 2.534, 14.621], [9.394, 0.018, 7.551], [7.894, 0.026, 16.338], [5.887, 4.308, 9.726], [2.123, 1.965, 6.213], [4.651, 5.732, 12.353], [5.235, 0.558, 16.203], [4.972, 5.112, 10.826], [6.756, 10.362, 6.635], [8.835, 9.25, 5.367], [3.846, 7.22, 12.084], [3.717, 9.922, 12.4], [10.26, 2.956, 9.008], [2.582, 0.539, 6.8], [6.294, 7.138, 6.857], [3.13, 8.9, 10.09], [7.734, 7.048, 6.177], [6.107, 5.855, 13.047], [9.056, 4.279, 10.909], [0.048, 4.632, 11.599], [8.011, 6.562, 14.863], [1.169, 3.176, 14.76], [1.891, 0.495, 10.941], [10.331, 5.324, 7.789], [7.284, 4.979, 9.109], [0.896, 5.139, 10.228], [8.242, 3.602, 9.552], [3.491, 5.027, 13.188], [3.7, 4.014, 6.11], [6.263, 8.973, 9.275], [5.316, 7.307, 20.0], [1.795, 7.251, 22.126], [5.292, 0.568, 23.654], [0.044, 0.881, 21.828], [5.291, 3.375, 23.592], [1.795, 7.768, 20.008], [8.795, 2.001, 22.121], [5.088, 0.979, 18.476], [8.686, 4.534, 19.311], [1.792, 0.568, 23.649], [5.05, 5.82, 17.335], [6.678, 7.329, 17.496], [5.296, 8.628, 23.6], [5.296, 7.252, 22.131], [1.628, 7.291, 15.09], [2.744, 10.248, 15.57], [3.545, 9.917, 23.226], [0.126, 5.405, 16.173], [0.046, 9.919, 23.224], [8.83, 7.456, 20.03], [3.544, 0.882, 21.834], [8.795, 5.816, 23.651], [5.29, 5.814, 23.654], [7.048, 8.66, 21.649], [1.617, 1.08, 18.435], [0.044, 6.134, 21.832], [9.016, 0.957, 17.905], [5.801, 4.534, 18.533], [1.793, 5.815, 23.647], [3.544, 6.135, 21.831], [1.791, 3.375, 23.587], [7.044, 6.136, 21.839], [8.579, 9.181, 18.188], [3.538, 3.405, 21.637], [0.042, 4.664, 23.216], [0.864, 8.122, 17.581], [0.044, 8.655, 21.646], [1.625, 2.257, 19.973], [10.488, 3.766, 19.571], [3.54, 4.665, 23.218], [5.293, 2.001, 22.125], [6.553, 9.202, 14.842], [9.694, 8.481, 15.267], [7.046, 9.918, 23.23], [5.325, 2.116, 20.012], [1.793, 2.0, 22.118], [7.042, 8.202, 19.35], [1.798, 8.626, 23.595], [8.793, 3.377, 23.59], [0.039, 3.406, 21.633], [7.907, 8.39, 16.143], [1.69, 6.171, 17.145], [10.457, 8.531, 19.437], [7.678, 4.002, 14.136], [7.042, 3.409, 21.639], [7.044, 0.886, 21.84], [8.796, 8.627, 23.603], [6.988, 1.453, 14.351], [3.165, 10.302, 18.937], [7.042, 4.666, 23.223], [7.111, 3.322, 19.485], [3.647, 8.431, 19.485], [5.69, 9.69, 19.041], [8.799, 0.569, 23.651], [1.02, 9.148, 15.855], [0.074, 10.479, 19.252], [0.087, 2.528, 17.943], [3.261, 5.034, 16.512], [0.287, 0.314, 16.786], [3.553, 8.659, 21.644], [3.585, 7.212, 17.878], [8.796, 7.254, 22.131], [1.107, 5.172, 18.756], [3.115, 6.555, 8.645], [8.923, 7.244, 10.183], [6.988, 1.735, 18.101], [8.817, 2.007, 19.874], [0.704, 3.237, 12.129], [5.8, 5.282, 15.573], [1.97, 6.972, 13.182], [9.346, 0.807, 10.728], [3.087, 3.96, 14.857], [5.097, 1.962, 12.334], [9.468, 2.077, 13.638], [10.456, 3.521, 16.278], [10.055, 6.515, 14.688]]}, "structure_after_r2SCAN": {"cell_angstrom": [10.5, 10.5, 29.0], "elements": "O O O O O Si O Si O O O O Si O Si O Si O Si O O O O Si O Si Si Si O Si O O O Si O Si Si O Si Si O O Si O O Si O Si O O O O O O O Si Si O O O O Si O O O O O O Si O O Si O Hf O O O O Hf Hf O O Hf O O Hf O O Hf O Hf O O O O O Hf O Hf O O O O O O O Hf O O O Hf Hf Hf O O Hf O Hf Hf O O O Hf Hf Hf O O O O O O Hf Hf Hf O O Hf O O O O O O Hf O Rb Rb O O O O Mg Rb Mg Rb O Mg Mg", "tags": "00010111010101100110000000010110111000000010110111001100010111111011110112222121121122112121222212112222122121122112121222111122211211121111121211111111111111", "positions_angstrom": [[1.98, 3.914, 8.106], [7.871, 2.614, 8.224], [5.545, 5.747, 6.728], [5.545, 8.4, 10.702], [4.013, 0.08, 6.148], [2.112, 10.175, 12.732], [6.736, 3.129, 10.384], [0.389, 2.334, 13.249], [9.98, 6.447, 5.346], [8.51, 2.294, 15.693], [4.756, 4.007, 8.495], [3.098, 1.333, 16.68], [0.583, 4.335, 8.835], [7.485, 9.757, 9.717], [4.074, 8.583, 11.309], [0.914, 9.46, 9.085], [7.845, 2.907, 6.609], [0.997, 0.863, 13.125], [2.275, 10.178, 9.64], [8.814, 4.104, 6.088], [8.344, 1.584, 5.773], [6.611, 7.559, 8.405], [1.002, 4.284, 5.692], [5.262, 9.753, 6.764], [1.362, 9.98, 6.571], [8.335, 0.04, 6.296], [10.143, 5.045, 6.186], [6.457, -0.08, 14.812], [5.351, 8.254, 6.14], [6.702, 5.227, 14.22], [1.29, 8.76, 12.849], [2.798, 0.661, 8.399], [0.048, 5.806, 12.587], [3.507, 0.873, 15.159], [3.664, 2.074, 14.149], [9.176, 7.733, 5.984], [5.084, 4.227, 6.926], [10.095, 8.07, 7.281], [2.203, 3.553, 6.518], [0.196, 9.522, 7.637], [6.27, 3.27, 6.358], [4.989, 9.603, 8.351], [7.961, 2.331, 14.195], [9.394, 0.018, 7.551], [7.652, -0.242, 15.881], [5.865, 4.349, 9.688], [2.123, 1.965, 6.213], [4.472, 5.67, 12.213], [5.024, 0.244, 15.552], [4.851, 5.098, 10.716], [6.756, 10.362, 6.635], [8.835, 9.25, 5.367], [3.677, 7.129, 11.95], [3.787, 9.751, 12.383], [10.26, 2.956, 9.008], [2.582, 0.539, 6.8], [6.294, 7.138, 6.857], [3.129, 8.823, 9.994], [7.734, 7.048, 6.177], [5.923, 5.844, 12.894], [8.999, 4.335, 10.804], [-0.021, 4.66, 11.461], [7.868, 6.289, 14.593], [0.945, 3.119, 14.522], [2.046, 0.365, 11.058], [10.331, 5.324, 7.789], [7.223, 4.984, 8.999], [0.904, 5.186, 10.181], [8.164, 3.655, 9.521], [3.288, 4.96, 13.009], [3.7, 4.014, 6.11], [6.255, 8.924, 9.287], [5.099, 6.992, 19.486], [1.58, 6.893, 21.644], [5.077, 0.21, 23.172], [-0.171, 0.523, 21.345], [5.076, 3.017, 23.11], [1.59, 7.487, 19.492], [8.58, 1.643, 21.639], [4.87, 0.692, 17.962], [8.514, 4.135, 18.821], [1.577, 0.21, 23.167], [4.83, 5.61, 17.069], [6.472, 7.115, 17.066], [5.081, 8.27, 23.118], [5.08, 6.894, 21.648], [1.494, 6.972, 14.883], [2.54, 10.174, 14.532], [3.33, 9.558, 22.743], [-0.145, 5.224, 16.017], [-0.169, 9.56, 22.741], [8.616, 7.155, 19.536], [3.329, 0.524, 21.352], [8.58, 5.458, 23.169], [5.075, 5.456, 23.171], [6.833, 8.302, 21.166], [1.389, 0.777, 17.937], [-0.171, 5.776, 21.349], [8.784, 0.701, 17.468], [5.593, 4.284, 18.222], [1.578, 5.456, 23.165], [3.329, 5.777, 21.349], [1.576, 3.017, 23.104], [6.829, 5.778, 21.356], [8.364, 8.927, 17.732], [3.323, 3.046, 21.154], [-0.173, 4.306, 22.734], [0.611, 7.938, 17.103], [-0.171, 8.297, 21.163], [1.425, 1.945, 19.486], [10.353, 3.473, 19.137], [3.325, 4.307, 22.735], [5.078, 1.642, 21.642], [6.473, 8.882, 14.314], [9.5, 8.234, 14.783], [6.83, 9.56, 22.747], [5.092, 1.762, 19.519], [1.578, 1.642, 21.636], [6.826, 7.947, 18.945], [1.582, 8.268, 23.113], [8.578, 3.018, 23.108], [-0.176, 3.048, 21.151], [7.738, 8.144, 15.801], [1.509, 5.989, 16.878], [10.246, 8.256, 18.963], [7.319, 3.77, 13.791], [6.827, 3.051, 21.156], [6.829, 0.528, 21.358], [8.581, 8.269, 23.121], [6.858, 1.143, 13.8], [2.963, 10.059, 18.454], [6.827, 4.308, 22.74], [6.896, 3.003, 19.026], [3.448, 8.214, 19.048], [5.473, 9.427, 18.588], [8.584, 0.211, 23.169], [0.807, 8.909, 15.261], [-0.129, 10.2, 18.755], [-0.141, 2.226, 17.501], [3.064, 4.787, 16.291], [0.174, 0.036, 16.261], [3.338, 8.3, 21.162], [3.383, 7.077, 17.409], [8.58, 6.896, 21.649], [0.978, 4.906, 18.482], [2.964, 6.661, 8.341], [8.192, 8.006, 11.905], [6.733, 1.471, 17.58], [8.53, 1.581, 19.383], [0.654, 3.254, 11.924], [5.59, 5.035, 15.33], [1.872, 6.788, 12.996], [9.45, 0.794, 10.579], [2.898, 3.815, 14.586], [4.811, 1.845, 11.76], [9.252, 2.108, 13.214], [10.137, 3.358, 15.961], [9.94, 6.251, 14.478]]}, "run_times": ["melt and quench of 2 cells with the learned potential PET-MAD, 64 runs (158 atoms): 4,064 to 5,571 s each on 4 vCPUs (AMD EPYC).", "r²SCAN relaxation, 126 runs (158 atoms): 115 to 1,168 s each on 16 vCPUs (AMD EPYC, Intel Xeon).", "HSE06 single point, 4 runs (158 atoms): 514 to 966 s each on 16 vCPUs (AMD EPYC, Intel Xeon)."]}